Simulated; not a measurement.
{"material": "amorphous Ba₀.₆Hf₀.₄O₁.₄ on 4H-SiC", "family": "amorphous insulators on GaN and silicon carbide", "design": {"channel": "4H-SiC", "host": "Ba", "guest": "Hf", "share": 0.4, "nitrogen": 0}, "what": "one cell of amorphous Ba₀.₆Hf₀.₄O₁.₄", "formula": "Ba24Hf16O56", "method": "Quenched from the melt with the learned potential PET-MAD, which also gave the vibrations, and relaxed with its cell in r²SCAN (our DFT code). The gap with vibrations is from one snapshot, so its difference from the gap at rest is noisy. A gap is at Γ. It passes over one filled level for every 20 anions, and up to as many empty ones that are spread over fewer than ten atoms. The optical permittivity is from r²SCAN in VASP.", "check_against_measurements": {"summary": "Barriers for holes were compared with 18 photoemission values from three groups, mostly of simple oxides on GaN. A change of insulator within one group's values was 0.63 eV off, against 1.03 eV for predicting no change, but among the metal oxides alone it was hardly better than predicting no change. Barriers for electrons failed the same check (1.6 eV off, no better than no change), and oxynitrides, the interface's own dipole and the other properties are unchecked.", "properties": {"barrier for holes": {"bar": "missed, with an error in a change of 0.63 eV, where 0.5 was allowed and predicting no change gives 1.03", "least_change_taken_as_resolved": "0.65 eV"}}, "failed": {"barrier for electrons": "an error in a change of 1.63 eV, against a bar of 0.50 and 1.60 for predicting no change"}}, "known_limit": "Against 12 measured cases on GaN and SiC, ten of this method's conduction edges were within about 0.8 eV, as often high as low. MgO's was about 3 eV too low, and that of an oxide of Al and Ti 1.5 eV too high. So a change in the barrier for electrons between insulators was no better than predicting none.", "caveats": ["By our own rule, a cell is partly crystallised if its cations' strongest Bragg peak is over half a perfect crystal's. Glassy ones have 0.15 to 0.4 of it, and some lie between.", "The hybrid's gaps of these glasses can miss those of real films by about 2 eV either way. Silica's is 9.9 eV against a measured 8.9 (Afanas'ev and Stesmans, 2000), and MgO's barriers on GaN are 2.3 eV for holes and 0.1 for electrons, against a measured 1.2 and 2.8 (Supardan and colleagues, 2019)."], "quench_ps": 13.8, "partly_crystallised": false, "density_g_cm3": 6.186, "optical_permittivity_zz": 3.342, "gap_ev": {"r2scan": 3.343, "hse06": 4.245, "dielectric_dependent_pbe0": 5.38, "dielectric_dependent_pbe0_with_vibrations": 5.243}, "cations": {"Ba": {"anions_around": 5.917, "median_bond_angstrom": 2.744}, "Hf": {"anions_around": 5.125, "median_bond_angstrom": 2.03}}, "largest_force_left_ev_angstrom": 0.034, "structure_from_learned_potential": {"lattice_angstrom": [[12.431, 0.0, 0.0], [0.0, 12.431, 0.0], [0.0, 0.0, 12.431]], "sites_fractional": [["O", 0.367, 0.8867, 0.0824], ["O", 0.4494, 0.621, 0.7318], ["Ba", 0.9597, 0.4979, 0.4422], ["Ba", 0.4603, 0.3736, 0.1814], ["O", 0.4728, 0.0221, 0.9436], ["Hf", 0.5579, 0.6912, 0.8187], ["Hf", 0.8238, 0.4167, 0.6803], ["O", 0.2078, 0.3334, 0.8588], ["Ba", 0.5293, 0.4853, 0.5931], ["Ba", 0.5375, 0.8555, 0.5591], ["O", 0.827, 0.8814, 0.2393], ["Hf", 0.2015, 0.3559, 0.0169], ["O", 0.2932, 0.7431, 0.9012], ["Ba", 0.9523, 0.8723, 0.8923], ["Hf", 0.9492, 0.9853, 0.2642], ["O", 0.2212, 0.3791, 0.1934], ["Ba", 0.2642, 0.3559, 0.3903], ["O", 0.4932, 0.678, 0.4587], ["O", 0.3405, 0.5704, 0.2699], ["O", 0.6038, 0.5322, 0.2173], ["Hf", 0.0196, 0.6202, 0.7642], ["O", 0.8376, 0.4335, 0.1096], ["Hf", 0.3476, 0.6357, 0.4174], ["Ba", 0.214, 0.081, 0.0778], ["Hf", 0.1582, 0.0161, 0.743], ["O", 0.8126, 0.5504, 0.5857], ["Ba", 0.7129, 0.2108, 0.3823], ["O", 0.087, 0.2476, 0.0424], ["O", 0.2898, 0.0484, 0.2724], ["O", 0.0813, 0.3145, 0.4232], ["Hf", 0.4343, 0.088, 0.3103], ["O", 0.4887, 0.0143, 0.4367], ["Ba", 0.0165, 0.1664, 0.5174], ["Ba", 0.2743, 0.7124, 0.6745], ["Hf", 0.2011, 0.5412, 0.1851], ["Hf", 0.7411, 0.8512, 0.1104], ["O", 0.6883, 0.9756, 0.0331], ["Ba", 0.4599, 0.6651, 0.099], ["O", 0.5263, 0.0671, 0.1793], ["O", 0.8159, 0.7539, 0.0165], ["Hf", 0.6574, 0.2484, 0.7751], ["Ba", 0.9615, 0.2453, 0.8619], ["Ba", 0.2097, 0.8566, 0.2597], ["Ba", 0.4124, 0.1628, 0.5799], ["O", 0.2508, 0.7555, 0.442], ["O", 0.7514, 0.145, 0.8513], ["O", 0.5631, 0.2953, 0.8942], ["O", 0.5957, 0.818, 0.164], ["O", 0.1299, 0.8755, 0.6811], ["O", 0.8236, 0.5844, 0.2875], ["O", 0.56, 0.1328, 0.713], ["O", 0.9421, 0.322, 0.6404], ["O", 0.175, 0.567, 0.8064], ["O", 0.3966, 0.3445, 0.6728], ["Ba", 0.6683, 0.1883, 0.0467], ["Ba", 0.1896, 0.4002, 0.6709], ["O", 0.4366, 0.2378, 0.3602], ["O", 0.9011, 0.1286, 0.3108], ["Hf", 0.5137, 0.9432, 0.0776], ["O", 0.2048, 0.1293, 0.6426], ["O", 0.0422, 0.9764, 0.1397], ["O", 0.022, 0.056, 0.8052], ["O", 0.3369, 0.2681, 0.0351], ["Hf", 0.7686, 0.6918, 0.6591], ["Hf", 0.1896, 0.6319, 0.959], ["O", 0.0446, 0.6972, 0.9135], ["O", 0.2558, 0.0002, 0.871], ["O", 0.921, 0.5051, 0.7905], ["O", 0.3157, 0.5208, 0.5159], ["O", 0.7798, 0.3564, 0.8242], ["O", 0.5222, 0.8129, 0.9379], ["O", 0.1849, 0.6918, 0.116], ["O", 0.8183, 0.3681, 0.3553], ["O", 0.0389, 0.9306, 0.377], ["O", 0.7388, 0.7694, 0.5264], ["Ba", 0.4184, 0.4526, 0.8607], ["Ba", 0.0257, 0.7949, 0.5278], ["O", 0.6578, 0.7934, 0.7335], ["O", 0.1046, 0.4998, 0.0462], ["O", 0.6539, 0.3038, 0.2147], ["Ba", 0.6384, 0.9753, 0.8202], ["O", 0.0712, 0.6118, 0.6145], ["Ba", 0.6752, 0.7011, 0.3437], ["Ba", 0.9517, 0.6281, 0.1326], ["Hf", 0.7431, 0.4484, 0.2351], ["Ba", 0.9953, 0.3085, 0.2216], ["O", 0.6742, 0.5881, 0.7493], ["O", 0.0848, 0.5541, 0.2866], ["O", 0.5583, 0.5878, 0.9402], ["O", 0.3065, 0.5198, 0.0245], ["Ba", 0.7553, 0.5225, 0.9392], ["O", 0.4202, 0.8684, 0.7418], ["O", 0.6867, 0.335, 0.633], ["Hf", 0.3726, 0.8824, 0.8918], ["Ba", 0.3783, 0.1881, 0.8519], ["O", 0.9081, 0.742, 0.7253]]}, "structure_after_r2scan": {"lattice_angstrom": [[12.404, 0.017, -0.424], [0.017, 12.361, -0.298], [-0.424, -0.298, 12.36]], "sites_fractional": [["O", 0.3756, 0.8989, 0.0813], ["O", 0.4406, 0.619, 0.7181], ["Ba", 0.9655, 0.5049, 0.4389], ["Ba", 0.4537, 0.3855, 0.1883], ["O", 0.4821, 0.0282, 0.9516], ["Hf", 0.5491, 0.7003, 0.8072], ["Hf", 0.8218, 0.3984, 0.6633], ["O", 0.2025, 0.3237, 0.8688], ["Ba", 0.5277, 0.4797, 0.5924], ["Ba", 0.52, 0.8647, 0.5549], ["O", 0.8387, 0.8461, 0.2201], ["Hf", 0.2011, 0.3566, 0.0275], ["O", 0.3007, 0.7401, 0.912], ["Ba", 0.9499, 0.8676, 0.9026], ["Hf", 0.9465, 0.9687, 0.25], ["O", 0.2232, 0.3924, 0.2049], ["Ba", 0.2689, 0.3732, 0.4112], ["O", 0.5372, 0.6603, 0.4634], ["O", 0.3584, 0.5849, 0.2633], ["O", 0.6174, 0.5355, 0.19], ["Hf", 0.0208, 0.6114, 0.7581], ["O", 0.8131, 0.375, 0.098], ["Hf", 0.3859, 0.6495, 0.413], ["Ba", 0.204, 0.075, 0.0712], ["Hf", 0.1475, 0.0183, 0.7533], ["O", 0.797, 0.5364, 0.5813], ["Ba", 0.7084, 0.2239, 0.4011], ["O", 0.0852, 0.2498, 0.0496], ["O", 0.2863, 0.0625, 0.2726], ["O", 0.0849, 0.3187, 0.4308], ["Hf", 0.4341, 0.106, 0.3137], ["O", 0.4899, 0.0297, 0.4376], ["Ba", 0.0191, 0.1518, 0.4933], ["Ba", 0.2632, 0.7082, 0.6615], ["Hf", 0.2044, 0.5537, 0.1938], ["Hf", 0.7306, 0.8325, 0.0957], ["O", 0.6995, 0.9756, 0.0453], ["Ba", 0.4578, 0.6726, 0.0926], ["O", 0.5334, 0.0829, 0.1939], ["O", 0.8009, 0.7316, 0.9992], ["Hf", 0.654, 0.2513, 0.7758], ["Ba", 0.9503, 0.2461, 0.8757], ["Ba", 0.2205, 0.8649, 0.2747], ["Ba", 0.3937, 0.1616, 0.5844], ["O", 0.3305, 0.7917, 0.4506], ["O", 0.7497, 0.1529, 0.8583], ["O", 0.5674, 0.3161, 0.8899], ["O", 0.5972, 0.8244, 0.1742], ["O", 0.1131, 0.8794, 0.6834], ["O", 0.8411, 0.5733, 0.2694], ["O", 0.547, 0.1331, 0.7231], ["O", 0.92, 0.2856, 0.6159], ["O", 0.1784, 0.5651, 0.8023], ["O", 0.3642, 0.3463, 0.6525], ["Ba", 0.6807, 0.1983, 0.0601], ["Ba", 0.1488, 0.3652, 0.6801], ["O", 0.4381, 0.2543, 0.3755], ["O", 0.9001, 0.1156, 0.2923], ["Hf", 0.5231, 0.9563, 0.0898], ["O", 0.1818, 0.1311, 0.6534], ["O", 0.0387, 0.9552, 0.13], ["O", 0.0261, 0.0514, 0.8386], ["O", 0.331, 0.2609, 0.0514], ["Hf", 0.7596, 0.6861, 0.655], ["Hf", 0.1929, 0.6317, 0.9618], ["O", 0.0454, 0.6909, 0.9133], ["O", 0.2669, 0.9985, 0.867], ["O", 0.9574, 0.4692, 0.7552], ["O", 0.3281, 0.5519, 0.5073], ["O", 0.7809, 0.3643, 0.8107], ["O", 0.5379, 0.8206, 0.9491], ["O", 0.1968, 0.701, 0.1184], ["O", 0.8266, 0.367, 0.3529], ["O", 0.0383, 0.9277, 0.373], ["O", 0.7753, 0.7694, 0.5241], ["Ba", 0.3949, 0.4647, 0.8414], ["Ba", 0.9831, 0.8054, 0.5329], ["O", 0.6519, 0.7964, 0.7171], ["O", 0.1032, 0.5074, 0.0534], ["O", 0.64, 0.3094, 0.2318], ["Ba", 0.6381, 0.9769, 0.8278], ["O", 0.062, 0.6284, 0.6085], ["Ba", 0.6945, 0.6983, 0.3376], ["Ba", 0.9608, 0.6525, 0.1344], ["Hf", 0.7458, 0.4372, 0.2262], ["Ba", 0.995, 0.2994, 0.2251], ["O", 0.6641, 0.5924, 0.7483], ["O", 0.1024, 0.5892, 0.3002], ["O", 0.5404, 0.5972, 0.9264], ["O", 0.3038, 0.5136, 0.0245], ["Ba", 0.7233, 0.5138, 0.9444], ["O", 0.4327, 0.8461, 0.7547], ["O", 0.6759, 0.3166, 0.6213], ["Hf", 0.3797, 0.8801, 0.9008], ["Ba", 0.3836, 0.191, 0.8665], ["O", 0.8974, 0.7261, 0.7356]]}, "run_times": ["r²SCAN and HSE06 on the channel's crystal in our DFT code (8 atoms): 8 s on 16 vCPUs (Intel Xeon).", "melt, quench and vibrations of the glass with PET-MAD, 6 runs (96 atoms): 1,616 to 1,726 s each on 4 vCPUs (AMD EPYC).", "r²SCAN relaxation of the glass in our DFT code, 6 runs (96 atoms): 256 to 1,363 s each on 16 vCPUs (AMD EPYC, Intel Xeon).", "levels of the glass in our DFT code, once with HSE06 and twice with dielectric-dependent PBE0, 6 runs (96 atoms): 517 to 951 s each on 16 vCPUs (AMD EPYC).", "melt and quench of the insulator on the channel with PET-MAD, 10 runs (264 atoms): 1,079 to 1,382 s each on 16 vCPUs (AMD EPYC).", "r²SCAN relaxation of the stack in our DFT code, 10 runs (360 atoms): 238 to 875 s each on 16 vCPUs (Intel Xeon)."]}